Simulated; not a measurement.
{"formula": "V5Ge", "space_group": "Cmmm", "property": "surface energy and work function", "of": {"face": "(1 1 0)", "termination": "half a plane of Ge, with V at 0.68 Å beneath it as cut"}, "method": {"name": "r²SCAN on a slab", "program": "dft", "known_error": "In our r²SCAN tests on four faces of Fe and Ni, work functions were 0.25 to 1.0 eV too low, and Fe's mean surface energy matched measurement; other magnets' are untested."}, "notes": ["The slab was started in the crystal's magnetic order, and no other was tried at the face.", "The surface stress is rough: in our test on one face of a metal, it went from 0.8 to 1.9 N/m with the mesh and the thickness.", "The moments are sizes, for each element's outermost atoms, however deep those lie. Each is within a sphere whose radius is about 0.4 of its atom's shortest bond, so a change in that bond at the face changes the value by that alone.", "The cut leaves half of one plane on each side, and a face that ends in a whole plane can have very different values.", "The cut breaks 39.1 V–V (2.60 to 3.02 Å) and 29.3 V–Ge (2.60 to 2.87 Å) bonds per nm², for the two new faces together.", "The slab is bare and stoichiometric. A learned potential (PET-OMat) chose its cut and starting positions, from which r²SCAN relaxed it. A reconstruction may have been missed, and no other thickness was tried."], "caution": "The crystal's structure or ground state is in some doubt; see the notes after the results.", "structure": {"cell": {"a": 4.134, "b": 12.349, "c": 3.143}, "sites": [["V", "2a", 0, 0, 0], ["V", "4i", 0, 0.3278, 0], ["V", "4j", 0, 0.161, 0.5], ["Ge", "2c", 0.5, 0, 0.5]], "relaxed_in": "r²SCAN", "starting_structure": "a calculated one from the Alexandria database", "slab": {"atoms": 36, "thickness_A": 11.8, "surface_cell": {"a": 6.29, "b": 7.23, "gamma": 115.8}}}, "values": {"surface_energy_J_per_m2": 2.54, "work_function_eV": 4.44, "tensile_surface_stress_averaged_over_directions_N_per_m": 1.7, "outer_atoms_move_out_from_slab_middle_A": {"Ge": -0.13}, "moment_within_spheres_of_topmost_atoms_μB": {"V": 1.38}, "their_moment_within_spheres_in_the_crystal_μB": {"V": 0.5}}, "ground_state": {"method": "r²SCAN", "program": "dft", "energy_above_hull_meV_per_atom": 48, "magnetic_order": "antiferromagnetic", "kind_of_order_is_decided_in_this_method": false}, "notes_on_the_results": {"notes": ["Another cut of this face gives 2.59 J/m², as the mean of its two sides.", "The remaining notes are on the crystal's structure and ground state.", "The magnetic order is undecided, since the lowest states are too close to rank with confidence. Only some starts reach its moments, and DFT often gives such a metal moments that the real one lacks, so this one's may not be real."]}, "run_times": {"this_property": ["The learned potential PET-OMat, first guess at the structure, which DFT may not use (12 atoms): 12 s on 4 vCPUs (AMD EPYC).", "The learned potential PET-OMat, screening and relaxations of candidate slabs, 3 runs (at most 96 atoms): from 39 s (1 face) to 3.2 min (12 faces) on 16 vCPUs, summing to 4.7 min.", "r²SCAN relaxation in a fixed cell, 4 runs (spin-polarised, cell with vacuum): from 90 s (24 atoms, 54 k-points, 6 steps) to 4.3 min (36 atoms, 30 k-points, 10 steps) on 16 vCPUs (AMD EPYC), summing to 12 min.", "r²SCAN single point, 8 runs (spin-polarised): from 74 s (12 atoms, 1,377 k-points) to 2.9 min (36 atoms, 81 k-points, cell with vacuum) on 16 vCPUs (AMD EPYC), summing to 16 min.", "Together these used 8.8 vCPU-hours.", "These runs were for 4 cuts of its faces together."]}}